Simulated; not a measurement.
{"formula": "CuHg2InS4", "space_group": "Pmn2_1", "property": "point defect", "of": {"defect": "Li on Hg's site"}, "method": {"name": "r²SCAN supercell at one k-point, searched from several starting structures in PBEsol, corrected for its size, and set against HSE06's band edges", "program": "VASP 6.6.1, with our DFT code for the band edges and the permittivity, and pydefect 0.10.1 for the correction", "known_error": "Twenty-four acceptors' levels were 0.26 eV from measured ones on average, and mostly too deep; formation energies were 0.5 eV off for Schottky and Frenkel pairs, nearly all in halides, and a like calculation of neutral oxygen vacancies was 0.8 eV off; those tests had no host whose gap r²SCAN closes."}, "notes": ["Charges from +1 to −1 were calculated, in a supercell of 48 atoms whose images lie 9.7 Å apart. There, at one mean-value k-point, away from Γ, VASP relaxed ten defect structures with PBEsol, and then, with r²SCAN, the best at each charge that the defect held. A relaxation stops, often at its first step in the second functional, once it is predicted to gain under 4 meV more in the first or 8 meV in the second, and that gain is counted. One that runs out of steps may have up to 50 meV left. The size correction (after Kumagai and Oba) uses a static permittivity of 15.2 to 17.7 by axis, from our DFT code's perturbation theory with r²SCAN. That functional gives this crystal next to no gap, so the permittivity is a rough one, from a coarse k-mesh that avoids the points of high symmetry.", "The remaining notes are on the crystal's structure and ground state.", "r²SCAN puts Cu's and Ag's filled d levels too high, so such a compound's gap is typically 0.6 to 1.1 eV too narrow, and can close."], "caution": "Some of these results are doubtful; see the notes after them.", "structure": {"cell": {"a": 8.022, "b": 7.059, "c": 6.648}, "sites": [["Cu", "2a", 0, 0.1621, 0], ["Hg", "4b", 0.2488, 0.3318, 0.4942], ["In", "2a", 0, 0.8377, 0.4979], ["S", "2a", 0, 0.1577, 0.6538], ["S", "2a", 0, 0.8601, 0.1239], ["S", "4b", 0.2359, 0.3202, 0.1069]], "relaxed_in": "r²SCAN", "starting_structure": "a calculated one from the Alexandria database"}, "values": {"host_band_gap_eV": 0.72, "stable_charges": [0, -1], "transition_levels": [{"charges": "0/-1", "above_valence_band_eV": 0.03, "below_conduction_band_eV": 0.69, "kind": "shallow acceptor"}], "formation_energy_with_fermi_level_at_valence_band_top_eV": {"+1": 1.13, "0": 0.77, "-1": 0.8}, "formation_energy_with_fermi_level_in_mid_gap_eV": 0.44, "growth_for_these_energies": {"favours_the_defect": "most", "chemical_potentials_from_elements_at_0_K_eV": {"Li": -2.14, "Hg": 0.0}, "in_equilibrium_with": ["the phases into which the crystal would decompose, in its place", "solid HgS from the Materials Project", "solid CuInS₂ from the Materials Project", "solid Cu₂InS₃ from Alexandria", "solid LiInS₂ from the Materials Project"]}}, "ground_state": {"method": "r²SCAN", "program": "our DFT code", "energy_above_hull_meV_per_atom": 15, "magnetic_order": "none"}, "notes_on_the_results": {"notes": ["Aligned by the mean electrostatic potential, HSE06's valence-band top lies 0.53 eV below r²SCAN's, and its conduction-band bottom 0.18 eV above r²SCAN's, whose gap is 0.01 eV with the supercell's settings. Since its bands meet or nearly do, r²SCAN's edges needn't be the same states as HSE06's, so whatever rests on them is rough. Spin–orbit coupling is left out, and may narrow that gap by up to a few tenths of an eV. Unless it is said below, a deep level stays put while those edges move, so its depth changes by that edge's shift.", "The level (0/−1) is shallow: no deeper state of its hole was found by a search that began in PBEsol, and a hydrogen-like model with a calculated band mass of 0.6 free-electron masses binds it by roughly 0.029 eV. No positive state was found to be stable in the gap (though the crossing (+1/−1) lies only 0.17 eV inside the valence band).", "At a charge of −1, it has 4 S at 2.45 to 2.49 Å, where Hg had 4 S at 2.57 Å.", "At a charge of +1 it or the atoms near it can rearrange, but the best such structure that was found misses being stable by 0.36 eV where it comes nearest: it has 4 S at 2.35 to 2.45 Å, where Hg had 4 S at 2.57 Å, and lies 0.4 Å off the site, and 2 S atoms have moved 0.9 to 1.0 Å off their sites, and two S have formed a bond of 2.15 Å.", "These energies put the crystal 15 meV per atom above its competing phases of other formulas, which is within the functional's error, so it is taken as level with them, which narrows the chemical potentials' range or fixes them.", "With so narrow a gap in r²SCAN the bands are far from parabolic, so the band mass is rough, and so is a shallow level's depth. Only the nearest neighbours are listed, so longer bonds may be left out."]}, "run_times": {"this_property": ["Our DFT code, r²SCAN single point (16 atoms, 36 k-points): 11 s on 4 vCPUs (AMD EPYC 9R45).", "Our DFT code, HSE06 single point, 2 runs (16 atoms, 54 k-points): 1.8 to 2.6 min each on 16 vCPUs (AMD EPYC).", "Our DFT code, HSE06 single point with band energies (16 atoms, 54 k-points, bands at 4 k-points): 7.6 min on 16 vCPUs (AMD EPYC).", "Our DFT code, r²SCAN single point with band energies (16 atoms, 54 k-points, bands at 4 k-points): 28 s on 4 vCPUs (Intel Xeon 6975P-C).", "Our DFT code, r²SCAN DFPT permittivity and Born charges with their ground state (16 atoms, 36 k-points): 22 min on 4 vCPUs (AMD EPYC 9R45).", "Our DFT code, r²SCAN DFPT Γ-point phonons with their ground state (16 atoms, 36 k-points): 38 min on 16 vCPUs (AMD EPYC).", "pydefect, finite-size charge corrections, 9 runs: 1 to 2 s each on 4 vCPUs, summing to 15 s.", "Its runs, timed or not, include those on the perfect crystal, and any on an element, but not those behind its hull of competing phases."]}}